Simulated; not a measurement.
{"subject": "A step of wet etching: the Si–Si bond of SiH₂(SiH₃)–SiH₃, attacked in water by HF with H₃O⁺, with 3 further water molecules", "context": "The cluster is a free molecule that stands for one site of silicon, with no lattice to hold it. The etchant is met in acidified HF. Clusters and etchants are crossed systematically, so this needn't be a workable etch, and one step's rate isn't a film's etch rate.", "cluster_smiles": "[SiH3][SiH2:1][SiH3:2]", "etchant_smiles": "[FH:3].[OH3+]", "numbered_atoms": "1 is the centre, 2 leaves it, and 3 or an atom like it attacks. Protons on N, O, S and halogens are free to move, so the names are of the starting forms.", "total_charge": 1, "method": {"search": "A learned potential (OrbMol-v2), with a correction for the solvent that we fitted to DFT, searched at random for the complexes, intermediates and saddles, with protons passing directly or by way of the other molecules. It kept only paths on which the named etchant breaks the named bond, though a water may bind the centre too, and which leave the cluster's other bonds whole. So an attack by another of the molecules, on another bond or on a capping group may be faster. Most of that search ran on a quicker network that we taught to copy the potential, which then refined the lowest. All structures are closed shells, so no path by way of radicals, or of the solid's own electrons and holes, was searched.", "structures_and_vibrations": "B3LYP-D4 in PySCF, in a C-PCM continuum of water with SMD's radii (but at least 2 Å for metals), then converged the lowest candidates, followed each saddle downhill to both its ends by relaxations in short steps, and gave the vibrations, by differences of its forces. Its basis is def2-SVP on H to F, and def2-TZVP on heavier atoms without the main groups' f functions, with diffuse functions on N, chalcogens and halogens. Every structure, vibration and energy here is from DFT or beyond. ", "energies": "Final energies are single points by PySCF, in the def2-TZVPD basis with density fitting, in SMD's continuum of water at 25 °C, with SMD18's radii for Br and I and at least 2 Å for each metal. Elements past Kr have def2's scalar-relativistic core potentials, and there is no other relativity, no spin–orbit coupling and no counterpoise correction. The second continuum is C-PCM, with 1.2 times the van der Waals radii (1.32 Å for H, and at least 2.4 Å for metals) and no surface tensions. The values in a vacuum are on the same structures. There most ions with two or more negative charges don't bind their last electrons, which only the basis holds in. CCSD(T) is a composite estimate of its basis limit in a vacuum, with ωB97M-V's solvation energy added: Hartree–Fock in quadruple zeta, MP2's correlation extrapolated from triple and quadruple zeta (both by PySCF), and Psi4's DLPNO-CCSD(T) less its local MP2 in triple zeta, with its normal cut-offs, but for a tight one on pairs and looser ones on triples. The bases are jun-cc-pV(n+d)Z for H, B to F and Al to Cl, cc-pwCVnZ for the d block, and aug-cc-pwCVnZ less its highest diffuse shell for the heavier p block, with core potentials from Cu on. The d block's outer cores and the heavier p block's d shells are correlated, and other cores are frozen. On 14 small reactions of ours, the local approximation was 0.014 eV (0.6% of their mean size) from canonical CCSD(T) on average, and at most 0.04 eV (3%), and bound every complex a little too weakly.", "charges_and_bond_orders": "Charges, Wiberg's bond orders (both in intrinsic atomic orbitals) and frontier levels are ωB97M-V's in SMD. Atoms are numbered by their lines in that point's own structure, and angles are in degrees.", "free_energies": "A free energy adds to each method's energy the zero-point and thermal terms of a rigid rotor and harmonic oscillator, with Grimme's free-rotor entropy for soft modes, at 1 mol/L. Each state is the lowest arrangement that was found for it, with no symmetry number or entropy of conformers, so values are for one bond. Changes of conformer and of hydrogen bonds, the moves of protons away from an intermediate's centre or within the reactants' and products' complexes, and a metal's uptake of water are all taken to be fast.", "barriers_and_rates": "The barrier is the largest rise in free energy along the path, from the separate reactants, their complex, or any intermediate that is reached before that rise's top. B3LYP-D4, with estimated thermal terms, judges which minima off the path are so reached. But where such a minimum seemed deep enough to raise the barrier, and its way in lay within about 30 kJ/mol of that top, ωB97M-V at 25 °C settles it for all methods. Every method's barrier is along the path that is lowest by ωB97M-V, which needn't be its own lowest. Rates are Eyring's, with no tunnelling or recrossing. The continuum is that of pure water at 25 °C at every temperature, which is a rough stand-in for a hot or concentrated bath, and its own entropy is counted in the energy. Bringing molecules together costs a gas's entropy here, so a barrier from the separate reactants probably grows too fast with temperature, by roughly 15 kJ/mol in 100 K, and these rates give no reliable activation energy."}, "known_errors": "These calculations missed their check against measurements, in every method. On 31 measured rates of molecules in water, ωB97M-V's barriers are 13 kJ/mol (17%) off on average, which is over a hundredfold in rate. It orders 49 of 53 clearly different pairs of molecules' rates rightly, but its differences are about as far off as the measured ones are large. Against 19 etch rates of Si, Ge and their compounds, each taken as one site's barrier, it's 27 kJ/mol (30%) off, and orders only 16 of 21 clear pairs rightly, so it doesn't predict selectivities. Its 22 activation energies are 30 kJ/mol (51%) too low on average. No molecule tested an oxidation, fluoride's attack on Si, or any bond of Si or Ge but Si–O, and nothing tested HfO₂, ZrO₂, a low-k film or any III–V compound but AlN. For Si–Si and Si–H bonds, ωB97M-V's barriers are 4 kJ/mol (5%) off on average against five etch rates of silicon, in baths with no oxidant. In our own tests, three new searches in place of the one, with an earlier and less thorough way of following them up, moved 102 barriers by 4 kJ/mol (6%) on average, 13 of them by over 10, and by at most 26. Converging and vibrating the structures again in a triple-zeta basis on every atom moved 21 smaller cases' barriers by 1.2 kJ/mol (1.4%) on average, and by at most 4. The forces leave out the grid's response. Adding it, on a finer grid, moved 34 structures' free energies by 0.3 kJ/mol on average (0.4% of a typical barrier), and by at most 3.", "separate_reactants": {"about": "The zero of every level is the cluster alone at 1 mol/L, and the etchant together with its waters at 1 mol/L, each in the continuum. That leaves out the coming together of HF and H₃O⁺ from a dilute bath, whose free energy is +21 kJ/mol by ωB97M-V at 1 mol/L, from three waters round each.", "cluster": {"centre": "Si2", "centre's_charge": 0.2, "centre's_neighbours": [{"atoms": "Si2–Si3", "group": "SiH₃, which leaves", "length_ang": 2.348, "bond_order": 1.01, "charge": 0.4}, {"atoms": "Si2–Si1", "group": "SiH₃", "length_ang": 2.347, "bond_order": 1.01, "charge": 0.4, "angle_from_the_leaving_atom": 111}, {"atoms": "Si2–H7", "group": "H", "length_ang": 1.489, "bond_order": 0.96, "charge": -0.11, "angle_from_the_leaving_atom": 110}, {"atoms": "Si2–H8", "group": "H", "length_ang": 1.489, "bond_order": 0.96, "charge": -0.11, "angle_from_the_leaving_atom": 110}], "highest_filled_eV": -9.796, "lowest_empty_eV": 1.121}, "etchant_with_its_waters": {"molecules": "HF + H₃O⁺ + 3 H₂O", "highest_filled_eV": -12.274, "imaginary_modes_counted_as_real_per_cm": ["30i"]}}, "mechanism": "direct: no adduct of the new group was found to lie on the path", "lowest_path_found": [{"point": "the reactants' complex", "molecules": "Si₃H₈ + HF + H₃O⁺ + 3 H₂O", "free_energy_at_25_C_kJ_per_mol": {"ωB97M-V": 33.7, "PBE0-D3(BJ)": 32.3, "r²SCAN-D4": 33.7, "LC-ωPBE-D3(BJ)": 32.0, "CCSD(T)": 36.7, "ωB97M-V in C-PCM": 40.8}, "energy_without_thermal_terms_by_ωB97M-V_kJ_per_mol": -19.2, "centre": "Si2", "centre's_charge": 0.19, "centre's_neighbours": [{"atoms": "Si2–Si3", "group": "SiH₃, which leaves", "length_ang": 2.348, "bond_order": 1.01, "charge": 0.4}, {"atoms": "Si2–Si1", "group": "SiH₃", "length_ang": 2.348, "bond_order": 1.01, "charge": 0.4, "angle_from_the_leaving_atom": 110}, {"atoms": "Si2–H12", "group": "H", "length_ang": 1.485, "bond_order": 0.96, "charge": -0.12, "angle_from_the_leaving_atom": 110}, {"atoms": "Si2–H13", "group": "H", "length_ang": 1.49, "bond_order": 0.96, "charge": -0.11, "angle_from_the_leaving_atom": 109}]}, {"point": "saddle 1", "what": "Between the two ends of its descents, Si2–F4 forms, Si2–Si3 breaks, H17 moves from F4 to O8, H18 moves from O5 to Si3 and H21 moves from O8 to O6.", "unstable_mode_per_cm": "132i", "that_mode_mostly_changes": ["Si3–H18", "Si2–Si3"], "free_energy_at_25_C_kJ_per_mol": {"ωB97M-V": 137.2, "PBE0-D3(BJ)": 140.4, "r²SCAN-D4": 138.8, "LC-ωPBE-D3(BJ)": 150.4, "CCSD(T)": 150.9, "ωB97M-V in C-PCM": 159.1}, "energy_without_thermal_terms_by_ωB97M-V_kJ_per_mol": 77.7, "centre": "Si2", "centre's_charge": 0.77, "centre's_neighbours": [{"atoms": "Si2–Si3", "group": "SiH₃, which leaves", "length_ang": 3.02, "bond_order": 0.3, "charge": -0.07}, {"atoms": "Si2–Si1", "group": "SiH₃", "length_ang": 2.341, "bond_order": 0.98, "charge": 0.35, "angle_from_the_leaving_atom": 84}, {"atoms": "Si2–F4", "group": "F", "length_ang": 1.702, "bond_order": 0.48, "charge": -0.6, "hydrogen_bonds_accepted": 1, "angle_from_the_leaving_atom": 166}, {"atoms": "Si2–H12", "group": "H", "length_ang": 1.479, "bond_order": 0.91, "charge": -0.14, "angle_from_the_leaving_atom": 67}, {"atoms": "Si2–H13", "group": "H", "length_ang": 1.476, "bond_order": 0.92, "charge": -0.16, "angle_from_the_leaving_atom": 87}], "other_changing_bonds": [{"atoms": "Si3–H18", "length_ang": 2.103, "bond_order": 0.26}, {"atoms": "O5–H18", "length_ang": 1.078, "bond_order": 0.58}, {"atoms": "O6–H21", "length_ang": 1.081, "bond_order": 0.56}, {"atoms": "O8–H21", "length_ang": 1.389, "bond_order": 0.27}]}, {"point": "the products' complex", "molecules": "Si₂H₅F + SiH₄ + H₃O⁺ + 3 H₂O", "free_energy_at_25_C_kJ_per_mol": {"ωB97M-V": -48.8, "PBE0-D3(BJ)": -19.6, "r²SCAN-D4": -29.4, "LC-ωPBE-D3(BJ)": -32.1, "CCSD(T)": -42.1, "ωB97M-V in C-PCM": -45.6}, "energy_without_thermal_terms_by_ωB97M-V_kJ_per_mol": -98.2, "centre": "Si2", "centre's_charge": 0.89, "centre's_neighbours": [{"atoms": "Si2–Si3", "group": "SiH₄, which leaves", "length_ang": 4.107, "bond_order": 0, "charge": 0.58}, {"atoms": "Si2–Si1", "group": "SiH₃", "length_ang": 2.351, "bond_order": 0.98, "charge": 0.35}, {"atoms": "Si2–F4", "group": "F", "length_ang": 1.655, "bond_order": 0.57, "charge": -0.61, "hydrogen_bonds_accepted": 0}, {"atoms": "Si2–H12", "group": "H", "length_ang": 1.479, "bond_order": 0.93, "charge": -0.15}, {"atoms": "Si2–H13", "group": "H", "length_ang": 1.479, "bond_order": 0.92, "charge": -0.16}]}], "barrier": {"at_25_C_kJ_per_mol": {"ωB97M-V": 137.2, "PBE0-D3(BJ)": 140.4, "r²SCAN-D4": 138.8, "LC-ωPBE-D3(BJ)": 150.4, "CCSD(T)": 150.9, "ωB97M-V in C-PCM": 159.1}, "range_over_the_methods_kJ_per_mol": 21.9, "that_range_as_percent_of_ωB97M-V's_barrier": 16, "by_ωB97M-V_it_runs": "from the separate reactants to saddle 1", "its_parts_by_ωB97M-V_kJ_per_mol": {"energy_in_a_vacuum": 169.0, "the_continuum": -91.4, "zero_point_energy": 7.8, "thermal_enthalpy": 0.3, "minus_T_times_entropy": 51.5}, "the_same_rise_by_the_structures'_B3LYP-D4_kJ_per_mol": 157.6}, "rates": [{"celsius": 25, "barrier_by_ωB97M-V_kJ_per_mol": 137.2, "log10_of_the_rate_per_second_with_1_mol_per_L_of_etchant_with_its_parts_together": {"ωB97M-V": -11.2, "PBE0-D3(BJ)": -11.8, "r²SCAN-D4": -11.5, "LC-ωPBE-D3(BJ)": -13.6, "CCSD(T)": -13.6, "ωB97M-V in C-PCM": -15.1}}, {"celsius": 80, "barrier_by_ωB97M-V_kJ_per_mol": 146.9, "log10_of_the_rate_per_second_with_1_mol_per_L_of_etchant_with_its_parts_together": {"ωB97M-V": -8.9, "PBE0-D3(BJ)": -9.3, "r²SCAN-D4": -9.1, "LC-ωPBE-D3(BJ)": -10.8, "CCSD(T)": -10.9, "ωB97M-V in C-PCM": -12.1}}], "net_reaction": {"about": "That bond's reaction with the neutral reagent, between separate molecules in the continuum with no explicit water, each at 1 mol/L but for water, which is pure. Against eight measured equilibria, ωB97M-V's net reactions are 28 kJ/mol (109%) too favourable for the four in which HF replaces a borate's OH, and 6 (47%) off on average for the rest. Against the NBS tables (Wagman et al., J. Phys. Chem. Ref. Data 11, Suppl. 2, 1982), ωB97M-V in SMD hydrates a lone HF 14 kJ/mol (43%) too weakly, and a water 4 kJ/mol (16%) too strongly, which by itself makes the side with HF too high.", "smiles": "F + [SiH3][SiH2][SiH3] >> F[SiH2][SiH3] + [SiH4]", "free_energy_at_25_C_kJ_per_mol": {"ωB97M-V": -104.9, "PBE0-D3(BJ)": -81.4, "r²SCAN-D4": -97.3, "LC-ωPBE-D3(BJ)": -89.7, "CCSD(T)": -98.3, "ωB97M-V in C-PCM": -106.2}, "energy_without_thermal_terms_by_ωB97M-V_kJ_per_mol": -98.1}, "other_saddles_or_held_points": {"about": "These are the structures' own B3LYP-D4 energies, with no thermal terms, above the reactants' complex. None is on the paths above.", "list": [{"between": ["the products' complex", "an adduct"], "is_a_saddle": true, "energy_kJ_per_mol": 112.4, "changing_bonds_ang": ["Si–Si 2.77", "Si–H 2.45"]}, {"between": ["the reactants' complex", "an adduct"], "is_a_saddle": true, "energy_kJ_per_mol": 114.6, "changing_bonds_ang": ["Si–F 1.91", "O–H 1.25", "O–H 1.50", "O–H 1.07", "O–H 1.04", "O–H 1.43", "O–H 1.18"]}]}, "starts_in_the_search": 8290, "series": ["Si–SiH₃, with H or SiH₃ on the centre, in which what changes is the number of SiH₃ groups on the centre", "Si(SiH₃)–SiH₃, with H or OH on the centre, in which what changes is the number of OH groups on the centre", "Si(SiH₃)–SiH₃, with H or F on the centre, in which what changes is the number of F groups on the centre", "MH₂ with two M′H₃ groups, one of which leaves, in which what changes is the elements M and M′", "SiH₂(SiH₃)–SiH₃ with each etchant"], "structures_ang": {"the separate cluster": ["Si 0.111 -1.782 0.814", "Si -0.860 0.305 0.353", "Si 0.521 1.559 -1.073", "H 0.327 -2.533 -0.451", "H 1.427 -1.596 1.481", "H -0.759 -2.597 1.703", "H -2.189 0.105 -0.289", "H -1.071 1.049 1.626", "H -0.070 2.893 -1.359", "H 0.709 0.839 -2.360", "H 1.854 1.757 -0.445"], "the reactants' complex": ["Si -1.648 0.710 -2.350", "Si -2.017 0.058 -0.125", "Si -2.008 1.937 1.282", "F 1.296 -2.175 2.165", "O 1.736 1.144 -0.130", "O 0.926 -2.956 -0.227", "O 1.499 -1.071 -1.684", "O 1.084 0.175 2.294", "H -1.529 -0.464 -3.254", "H -2.787 1.546 -2.818", "H -0.406 1.520 -2.454", "H -0.974 -0.908 0.306", "H -3.338 -0.623 -0.029", "H -3.149 2.826 0.934", "H -0.750 2.707 1.106", "H -2.135 1.551 2.712", "H 1.054 -2.667 0.734", "H 1.336 0.581 1.419", "H 2.635 1.514 -0.149", "H 1.158 1.868 -0.425", "H -0.022 -3.151 -0.343", "H 1.185 -2.110 -0.882", "H 1.608 -0.242 -1.147", "H 2.349 -1.222 -2.128", "H 1.213 -1.099 2.235", "H 1.686 0.552 2.956"], "saddle 1": ["Si 0.826 -1.625 1.004", "Si 1.437 0.590 0.555", "Si 0.042 1.179 3.168", "F 2.545 0.416 -0.725", "O -2.189 0.708 1.022", "O -0.672 -1.248 -2.661", "O -1.816 0.838 -1.545", "O 1.759 -0.936 -2.961", "H 1.496 -2.560 0.054", "H -0.640 -1.805 0.852", "H 1.222 -2.013 2.381", "H 2.302 1.276 1.540", "H 0.445 1.467 -0.096", "H -1.109 1.089 4.147", "H 0.470 2.613 3.349", "H 1.114 0.432 3.914", "H 2.138 -0.408 -2.225", "H -1.259 0.789 1.562", "H -2.570 -0.167 1.229", "H -0.823 -2.033 -2.103", "H 0.392 -1.095 -2.777", "H -2.661 1.014 -1.995", "H -2.036 0.751 0.011", "H -1.262 1.619 -1.720", "H 1.950 -0.440 -3.774", "H -1.099 -0.451 -2.205"], "the products' complex": ["Si -0.829 1.864 0.113", "Si 0.828 1.528 1.747", "Si 3.029 1.471 -1.720", "F 1.531 3.006 1.992", "O 0.257 -1.952 -0.982", "O -0.258 -0.970 1.504", "O -2.481 -1.959 -1.197", "O -2.748 -1.367 1.204", "H -0.734 3.246 -0.425", "H -2.179 1.680 0.704", "H -0.661 0.905 -1.006", "H 0.327 1.161 3.090", "H 1.957 0.671 1.322", "H 2.331 0.172 -1.881", "H 2.081 2.470 -1.168", "H 4.172 1.307 -0.789", "H -1.493 -1.954 -1.267", "H 0.057 -1.378 0.656", "H 0.702 -2.807 -1.098", "H 0.770 -1.321 -1.515", "H -2.720 -1.628 0.169", "H 0.164 -1.476 2.217", "H -3.075 -2.134 1.709", "H -2.794 -1.258 -1.792", "H 3.520 1.936 -3.040", "H -1.753 -1.216 1.452"]}, "run_times": ["search by a learned potential (OrbMol-v2) plus a model of solvation (26 atoms): 854 s on 32 vCPUs (Intel Xeon).", "convergence of saddles, with the descents to their ends, by B3LYP-D4 in C-PCM water, in PySCF, 3 runs (26 atoms): 642 to 1,241 s each on 8 vCPUs (AMD EPYC).", "relaxation of the lowest candidates by B3LYP-D4 in C-PCM water, in PySCF, 2 runs (26 atoms): 365 to 386 s each on 8 vCPUs (AMD EPYC).", "vibrations by B3LYP-D4 in C-PCM water, in PySCF, 3 runs (26 atoms): 512 to 611 s each on 16 vCPUs (AMD EPYC).", "search by a learned potential (OrbMol-v2) plus a model of solvation, 2 runs (11 to 15 atoms): 46 to 392 s each on 16 vCPUs (AMD EPYC).", "relaxation of the lowest candidates by B3LYP-D4 in C-PCM water, in PySCF, 5 runs (2 to 15 atoms): 12 to 165 s each on 4 vCPUs (AMD EPYC, Intel Xeon).", "vibrations by B3LYP-D4 in C-PCM water, in PySCF, 5 runs (2 to 15 atoms): 7 to 311 s each on 4 vCPUs (AMD EPYC).", "search by a learned potential (OrbMol-v2) plus a model of solvation, 3 runs (2 to 8 atoms): 11 to 25 s each on 4 vCPUs (AMD EPYC).", "def2-TZVPD single points in PySCF, in four functionals in SMD water, and in ωB97M-V also in C-PCM and a vacuum, 8 runs (2 to 26 atoms): 11 to 584 s each on 4 vCPUs (AMD EPYC)."]}